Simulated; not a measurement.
{"formula": "YPd6P4", "space_group": "P-6m2", "property": "plasma frequency and Fermi velocity", "method": {"name": "r²SCAN", "program": "The DFT code and BoltzTraP2 26.3.1", "known_error": "In our tests on 28 metals, its plasma frequencies missed the measured ones by 13% in the median and were mostly too high, most of all in the magnets Fe and FeSn, at 1.7 and 2.6 times the measured."}, "notes": ["BoltzTraP2 interpolated the bands from 108 irreducible k-points. The sums over the Fermi surface are at 300 K, without spin–orbit coupling. The plasma frequency is Drude's, unscreened. All electrons are taken to have one mean free path λ, which isn't calculated. Correlations that make electrons heavier are left out."], "values": {"plasma_frequency_eV": 3.0, "rms_fermi_velocity_1e5_m_per_s": 4.2, "resistivity_times_mean_free_path_1e-16_ohm_m2": 25.1, "lowest_plasma_frequency_eV": 2.58, "highest_plasma_frequency_eV": 3.71, "resistivity_times_mean_free_path_along_best_axis_1e-16_ohm_m2": 17.2, "resistivity_times_mean_free_path_along_worst_axis_1e-16_ohm_m2": 32.7}, "structure": {"cell": {"a": 7.157, "c": 3.839}, "sites": [["Y", "1a", 0, 0, 0], ["Pd", "3j", 0.5353, 0.4647, 0], ["Pd", "3k", 0.1948, 0.8052, 0.5], ["P", "1c", "1/3", "2/3", 0], ["P", "3k", 0.8157, 0.1843, 0.5]], "relaxed_in": "r²SCAN", "starting_structure": "a calculated one from the Alexandria database"}, "ground_state": {"method": "r²SCAN", "program": "dft", "energy_above_hull_meV_per_atom": 103, "magnetic_order": "none"}, "notes_on_the_results": {"notes": ["The plasma frequency is 2.58 eV in the ab plane and 3.71 along c, with a root mean square of 3.00. On their own k-mesh, these sums have 0.30 states per eV and atom at the Fermi level.", "The resistivity times λ is 32.7 × 10⁻¹⁶ Ω m² in the ab plane and 17.2 along c, with a harmonic mean of 25.1."]}, "run_times": {"this_property": ["r²SCAN single point with band energies (11 atoms, 360 k-points, bands at 56 k-points): 25 s on 4 vCPUs (AMD EPYC).", "r²SCAN single point with band energies, 2 runs (11 atoms, 360 k-points): 11 s (bands at 108 k-points) and 25 s (bands at 320 k-points) on 16 vCPUs (AMD EPYC).", "BoltzTraP2, band interpolation and Boltzmann transport, 2 runs (11 atoms): 3 s (6 bands, 56 irreducible k-points) and 3 s (7 bands, 108 irreducible k-points) on 4 vCPUs (AMD EPYC).", "Together these used 12 vCPU-minutes."]}}